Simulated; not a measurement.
{"formula": "SrFeNiP2", "space_group": "I-4m2", "property": "magnetocrystalline anisotropy and orbital moments", "method": {"name": "r²SCAN with spin–orbit coupling, in the projected form, by second variation, summed by tetrahedra", "program": "dft", "known_error": "On 20 ferromagnetic metals in our tests, given their measured structures and orders, it had the measured easy direction for 16 and the anisotropy constant within a factor of two for 10, but another order can reverse its sign. r²SCAN has no unique form for spins that can tilt. On 60 random magnets with small cells, in the DFT code but with smearing, older PAW data and coarser k-meshes, the spin–orbit part in its multicollinear form, which we trust less, differed from the projected form's by a median of 21%, and had the other sign for 6. In the projected form, second variation came within 10% of self-consistent runs for 56 of the 58 of those that had both."}, "notes": ["In the calculated order, spins are opposed in all of the Fe–Fe pairs at 3.86 Å and in none at 5.46 Å. The real crystal's pattern can be another.", "The anisotropy is for 0 K, and includes the dipolar energy. We haven't tested the orbital moments against measurements.", "The remaining notes are on the crystal's structure and ground state.", "r²SCAN can give a metal moments that are too large, or that the real one lacks, and can choose the wrong order."], "values": {"anisotropy_constant_MJ_per_m3": -0.17, "anisotropy_energy_meV_per_magnetic_atom": -0.089, "easy_plane_at_right_angles_to": "c", "direction_is_clear_of_the_k_point_error": true, "orbital_moments_μB": {"spins along c": {"Fe": 0.018}, "spins along [1 −1 0]": {"Fe": 0.04}}}, "structure": {"cell": {"a": 3.858, "c": 11.53}, "sites": [["Sr", "2a", 0, 0, 0], ["Fe", "2c", 0, 0.5, 0.25], ["Ni", "2d", 0, 0.5, 0.75], ["P", "4e", 0, 0, 0.3496]], "relaxed_in": "r²SCAN", "starting_structure": "a calculated one from the Alexandria database"}, "ground_state": {"method": "r²SCAN", "program": "dft", "energy_above_hull_meV_per_atom": 0, "magnetic_order": "antiferromagnetic"}, "notes_on_the_results": {"notes": ["Spin–orbit coupling is added to the collinear state by second variation. In r²SCAN the spin moments within atomic spheres are Fe ±2.27 μB.", "The spins lie in the plane at right angles to c. Along c they cost 0.089 meV per magnetic atom more, so K = −0.166 MJ/m³, to within about 0.018 from the k-points and how they are summed. The order has less symmetry than the crystal, and this is for the domain whose spins are reversed by the shortest step along [1 −1 1] and kept by that along [111].", "In meV per magnetic atom, the energy along [1 −1 0] less that along c is made of −0.094 from spin–orbit coupling in second variation with smearing, −0.003 from removing the smearing and +0.009 from the dipolar fields between the atoms (without a sample's shape). Half the change in each element's spin–orbit energy is Sr −0.019, Fe −0.106, Ni +0.034, P −0.001. That splits what two elements cause together equally between them, and would add up to the first part if second order were exact.", "Orbital moments are means over a site's atoms, projected on orthogonalised (Löwdin) atomic orbitals, in second variation, and positive where parallel to the atom's spin.", "The dipolar part is summed over the spin density of the run without spin–orbit coupling. It leaves out each atom's field on itself, taking an atom to be all the points that lie nearest to it.", "In its projected form, r²SCAN sees the spin density only along the direction that is being tested, so a tilt of the spins away from that direction has no exchange field.", "The finest k-mesh has 2,400 points. The directions' energies are summed on it by tetrahedra, which have no smearing but converge more slowly with the k-mesh. The density, the spin and orbital moments and the elements' shares have a Gaussian smearing of 0.1 eV. The PAW data and the cutoff, of 561 eV, are the defaults of the DFT code."]}, "run_times": {"this_property": ["r²SCAN single point (10 atoms, 300 k-points, spin-polarised): 38 s on 4 vCPUs (Intel Xeon).", "NumPy and SciPy, dipolar sum over the spin density: 6 s on 4 vCPUs (Intel Xeon).", "r²SCAN single point with force-theorem magnetic anisotropy, continued from the converged state (10 atoms, 300 k-points, 2,400-point k-mesh for the non-self-consistent bands, spin-polarised): 9.8 min on 4 vCPUs (Intel Xeon).", "Together these used 42 vCPU-minutes."]}}